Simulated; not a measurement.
{"formula": "Au5In", "space_group": "R32", "property": "Bader charges", "method": {"name": "r²SCAN, with Bader's analysis of the density", "program": "our DFT code", "known_error": "In our tests on over 100 crystals, our DFT code's and VASP's mean charges of an element differed by 0.01 e in the median, and by about 0.3 e at most, in perchlorates, where our DFT code's match a calculation with all the electrons."}, "notes": ["Sites are numbered by element in the order of the structure's list, and are given only where an element's atoms differ by 0.05 e or more.", "A Bader charge is not an oxidation state: in a salt it's usually smaller, and in an alloy it also counts how the atoms share the space.", "Our own script averages the atoms' charges, and gives any maximum of the density on a bond between two like atoms of a non-metal or metalloid to those atoms.", "Electrons between the atoms, as in an electride, count as an atom's unless the density has a maximum there.", "The values leave out spin–orbit coupling."], "structure": {"cell": {"a": 5.071, "c": 14.601}, "sites": [["Au", "6c", 0, 0, 0.1682], ["Au", "9d", 0.6686, 0, 0], ["In", "3b", 0, 0, 0.5]], "relaxed_in": "r²SCAN", "starting_structure": "a calculated one, made by putting other elements into a structure from the Materials Project or the Crystallography Open Database and relaxing it with the learned potential PET-OMat"}, "values": {"mean_charges_e": {"Au": -0.19, "In": 0.93}, "charges_of_unlike_sites_e": {"Au1": -0.24, "Au2": -0.15}, "mean_basin_volumes_Å3": {"Au": 18.6, "In": 15.2}}, "ground_state": {"method": "r²SCAN", "program": "our DFT code", "energy_above_hull_meV_per_atom": 0, "magnetic_order": "none"}, "run_times": {"this_property": ["Our DFT code, r²SCAN single point with Bader charges (6 atoms, 800 k-points): 11 s on 4 vCPUs (AMD EPYC)."]}}